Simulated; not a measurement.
{"formula": "Mn2GeSe4", "space_group": "I-4", "property": "band gap and magnetic moments under pressure", "method": {"name": "r²SCAN+rVV10, from cells of slightly less and more volume with the shape and atoms relaxed, at 0 K", "program": "dft", "known_error": "In our tests of r²SCAN on nine mostly stiff crystals without moments, the gap's dE/d ln V was on average 1.0 eV from the measured one and its dE/dP 7 meV per GPa, though a soft crystal's error per GPa can be many times that, and those tests say nothing of a magnet's slopes."}, "notes": ["The remaining notes are on the crystal's structure and ground state.", "Without a U, the gap in r²SCAN+rVV10 of a compound with moments on an open d shell can be several times too narrow.", "r²SCAN+rVV10 can choose the wrong magnetic order, or give one to a crystal that really has none."], "caution": "Some of these results are doubtful; see the notes after them.", "structure": {"cell": {"a": 5.575, "c": 11.094}, "sites": [["Mn", "2a", 0, 0, 0], ["Mn", "2c", 0, 0.5, 0.25], ["Ge", "2b", 0, 0, 0.5], ["Se", "8g", 0.2168, 0.2581, 0.6309]], "relaxed_in": "r²SCAN+rVV10", "starting_structure": "a calculated one from the Open Quantum Materials Database"}, "values": {"gap_slope_with_pressure_meV_per_GPa": -32.5, "gap_slope_with_log_volume_eV": 1.25, "least_direct_gap_slope_with_log_volume_eV": -0.62, "log_moment_slope_with_log_volume": 0.15, "hydrostatic_bulk_modulus_GPa": 38.5}, "ground_state": {"method": "r²SCAN+rVV10", "program": "dft", "energy_above_hull_meV_per_atom": 22, "band_gap_eV": 1.29, "magnetic_order": "ferrimagnetic"}, "notes_on_the_results": {"notes": ["With 2% less and more volume (steps of 0.02 in ln V), and the shape and atoms relaxed, in the same magnetic order, the pressure changes by +0.81 and −0.73 GPa, which is a bulk modulus of 38.5 GPa. Each 1% of volume changes a by 0.25% and c by 0.50%.", "The r²SCAN+rVV10 gap changes by −25 meV when squeezed and by +25 meV when stretched, so dE/d ln V is 1.25 eV and dE/dP is −32.5 meV per GPa.", "The least direct gap changes by +12 meV when squeezed and by −13 meV when stretched, so its dE/d ln V is −0.62 eV and its dE/dP is 16.0 meV per GPa.", "The integral of the spin density's size, which is 1.34 μB per atom, changes by −0.30% when squeezed and by +0.29% when stretched, so d ln m/d ln V is 0.15.", "A slope of under 1 eV in the volume is within the method's error, so even its sign is unsure.", "The remaining notes are on the crystal's structure and ground state.", "Another structure of this formula, a measured one (COD 1536321) in space group Pnma, lies 20 meV per atom below the crystal.", "Its opposed Mn moments are equal, as in an antiferromagnet, and it counts as ferrimagnetic only because no symmetry relates their sites."]}, "run_times": {"this_property": ["r²SCAN+rVV10 relaxation in a fixed cell, 5 runs (7 atoms, 245 k-points, spin-polarised): from 12 s (3 steps) to 24 s (2 steps) on 16 vCPUs, summing to 83 s.", "r²SCAN+rVV10 single point with band energies, 3 runs (7 atoms, 245 k-points, spin-polarised): from 8 s to 15 s (both of those: bands at 27 k-points) on 16 vCPUs, summing to 31 s.", "Together these used 30 vCPU-minutes."]}}